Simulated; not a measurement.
{"formula": "Cu2CdGeS4", "space_group": "I-42m", "property": "refractive index and optical absorption", "method": {"name": "r²SCAN by independent particles, moved to HSE06's gap, without excitons, local fields, phonons or spin–orbit coupling", "program": "dft", "known_error": "In our tests on 54 crystals with direct gaps over 1.2 eV, it missed the refractive index measured below the gap by 3% on average, while Abbe numbers were about a quarter too high, and absorption near the edge was often only half the measured."}, "notes": ["The onsets share the error of HSE06's gap. In our tests on 80 compounds of Cu or Ag, HSE06 missed the measured gap by 0.35 eV on average, and was usually too narrow.", "The remaining notes are on the crystal's structure and ground state.", "r²SCAN puts Cu's and Ag's filled d levels too high, so such a compound's gap is typically 0.6 to 1.1 eV too narrow, and can close."], "caution": "Some of these results are doubtful; see the notes after them.", "structure": {"cell": {"a": 5.495, "c": 10.474}, "sites": [["Cu", "4d", 0, 0.5, 0.25], ["Cd", "2a", 0, 0, 0], ["Ge", "2b", 0, 0, 0.5], ["S", "8i", 0.2267, 0.2267, 0.3663]], "relaxed_in": "r²SCAN", "starting_structure": "a calculated one from the Alexandria database"}, "values": {"refractive_index_at_long_wavelengths": 2.68, "electronic_permittivity": 7.17, "refractive_index_at_589_nm": 2.95, "refractive_index_at_589_nm_by_polarisation": {"across c": 2.89, "along c": 3.06}, "birefringence_at_long_wavelengths": 0.099, "birefringence_at_589_nm": 0.162, "abbe_number": null, "onset_of_direct_absorption_at_1_per_μm_eV": 1.63, "onset_above_band_gap_eV": 0.03, "onset_of_direct_absorption_at_10_per_μm_eV": 2.61, "direct_absorption_at_589_nm_per_μm": 5.1, "efficiency_of_an_ideal_solar_cell_0.5_μm_thick_by_direct_absorption_percent": 29.1}, "ground_state": {"method": "r²SCAN", "program": "dft", "energy_above_hull_meV_per_atom": 0, "magnetic_order": "none"}, "notes_on_the_results": {"notes": ["Every transition is moved up by 0.84 eV, which makes the least direct gap 1.60 eV, as in HSE06. That is also its band gap.", "The transition across r²SCAN's least direct gap, at Γ, is allowed: its Kane energy 2|p|²/m is 2.20 eV, as a mean over polarisations (3.3 across c and 0.00 along c). That is summed over the 2 transitions within about 0.03 eV of the lowest. Another strong transition lies only 0.03 eV higher, and isn't counted.", "The polarisations' onsets lie close together: their spread, from where one reaches 1 per μm to where all do, is 0.02 eV.", "Up to 9 eV, the mean ε₂, smoothed, has peaks of 4.8 at 3.0 eV, 8.7 at 5.4 eV, 9.4 at 6.7 eV and 7.5 at 8.5 eV.", "Light of 589 nm lies above the direct gap, so the index there is the real part of a complex one, which we haven't tested and which can change fast with the wavelength. The mean index rises by 0.1203 from 656 to 486 nm, for an Abbe number of 16.2, which doesn't count, since the crystal absorbs at or near those wavelengths.", "Sunlight (AM1.5G) offers 25.3 mA/cm² above the band gap of 1.60 eV, of which a film 500 nm thick on a mirror, with no reflection at its front, absorbs 24.3. With only the radiative loss of a perfect absorber with that gap, a film's efficiency would be 29.1%. That is as uncertain as the absorption near the edge.", "The shift exceeds the gap that it corrects, so the strength of the absorption near the edge is uncertain."]}, "run_times": {"this_property": ["HSE06 single point with band energies (8 atoms, 5×5×5 k-mesh, bands at 1 k-point): 45 s on 16 vCPUs (AMD EPYC).", "r²SCAN single point with independent-particle optics, 2 runs (8 atoms, 200 k-points): 17 s (1 k-point for the optics, 12 empty bands) and 2.8 min (32 empty bands) on 4 vCPUs (AMD EPYC).", "Together these used 24 vCPU-minutes."]}}